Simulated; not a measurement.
{"material": "amorphous Ga₂O₃", "defect": "interstitial Li", "method": "These results are calculated by density functional theory, in the hybrid HSE06 unless a key names another functional. The film is modelled by 6 periodic cells, with no surface, which were chosen from 8 for a low energy and a wide gap. First the learned potential PET-MAD-S 1.6 quenched them from the melt at about 50 K/ps, with springs to keep hot anions from pairing. r²SCAN then aged each by keeping whichever of over 100 local disturbances lowered it, and r²SCAN+rVV10 relaxed it to zero stress. Plain r²SCAN then relaxed its atoms once more. Each site is a random hollow of a cell. The film only relaxes about the defect, and isn't melted or annealed with it, so an impurity that was there during growth may be bonded otherwise. The search can move the defect by a bond or more, and to another place at each charge. Our plane-wave PAW DFT code relaxed each charge at fixed volume and spin, first in r²SCAN (500 eV) from distorted starts and from the neighbouring charges' structures, and then in HSE06 (450 eV) from the best of those, at the k-point (¼, ¼, ¼), with Γ too for the band edges. Spin–orbit coupling and zero-point motion are left out. Charged cells have Kumagai and Oba's correction, and vertical levels that of Gake et al., both in our own code, with the film's dielectric constants from perturbation theory in r²SCAN, at Γ in one to three of its cells.", "known_error": "In our tests, mostly on vacancies, H and main-group guests in oxides and nitrides, a site's thermodynamic level in HSE06 moved by 0.05 eV in VASP at the same structures (root mean square), by 0.2 in a cell four times as large, and by 0.2 with 60% more starts, which moved a mean of six sites by 0.1. Most hardly moved, and a few by 1 eV or more. Those starts moved HSE06's vertical levels by 0.4 eV, and formation energies in both HSE06 and r²SCAN by 0.2, apart from two sites in Si₃N₄. Where we compared them, HSE06's gaps of such cells lay from about 1.5 eV under measured ones (SiO₂ and AlN) to about 1 over (Nb₂O₅), so whether a level near an edge is in a real film's gap isn't settled.", "check_against_measurements": "In HSE06, eleven vertical levels in amorphous oxides were 0.9 eV from measured absorption, photoemission and detrapping energies (root mean square), which misses our bar of 0.6, though an absorption also has the attraction that these leave out. The error in a change was 1.2 eV, against 2.1 for predicting none. HSE06's thermodynamic levels in two silicate glasses failed against redox potentials in melts: under 80% of pairs were in order, and changes were worse than predicting none. A melt compensates each charge and these cells don't, and the errors follow the defect's charge, by about 1 eV for each unit.", "definitions": "A level is the Fermi level at which two relaxed charges are equal in energy, whatever barrier lies between them. A vertical level keeps the atoms of its first charge, and has no attraction between electron and hole. Each method's edges are its own highest filled and lowest empty levels of the same cell with nothing added. They can be tail states, and they and the film's own traps can lie on the miscoordinated atoms that a fast quench leaves. U is the level at which a charge gains an electron less that at which it loses one. It is given only at sites where every carrier is on or beside the defect, and the spin on the Li changes in both steps with no bond between anions made or broken, so its mean needn't be the difference of the mean levels. A carrier counts as spread if under about half of it lies in a sphere of 15 atoms' volume. So small a cell can't hold a shallow, hydrogen-like state. A state with no unpaired electron is spin-restricted. Each method has its own state of each charge, which is the lowest that it found, except that one with a spread carrier has to be 0.7 eV lower to count, and one with a carrier trapped elsewhere 0.5 eV. Charges that weren't tried can be lower, as the film itself can trap further carriers. A bond is any contact within 0.45 Å of the covalent radii's sum that no third atom bridges at over 80°. Formation energies have the Fermi level at the method's own valence edge, and exchange atoms with bcc Li. They leave out what the glass itself gained, where undoing the defect shows a gain. If the Li held all the change, its formal valence would be the charge. An atom's spin or share is that in its Voronoi cell.", "charges_tried": ["+1", "0"], "site": "3 of 6", "place_angstrom": [1.36, 1.25, 1.88], "the_host_cells_atoms_by_number_of_bonds_in_r2scan": {"Ga": {"4": 22, "5": 18, "6": 2}, "O": {"2": 3, "3": 56, "4": 4}}, "structure_before_relaxing_made_from_the_r2scan_host": {"lattice_angstrom": [[10.806, -0.07, -0.035], [-0.07, 10.583, -0.112], [-0.035, -0.112, 10.745]], "positions_angstrom": {"Ga1": [9.25, 9.66, 7.67], "Ga2": [9.23, 6.94, 7.1], "Ga3": [9.33, 4.71, 9.43], "Ga4": [7.07, 9.95, 10.01], "Ga5": [5.19, 6.93, 9.35], "Ga6": [2.98, 9.05, 2.95], "Ga7": [3.52, 6.32, 3.69], "Ga8": [4.7, 2.98, 5.58], "Ga9": [5.3, 7.41, 1.64], "Ga10": [4.58, 8.32, 5.96], "Ga11": [6.98, 2.64, 0.25], "Ga12": [6.96, 1.22, 7.16], "Ga13": [1.47, 4.55, 2.58], "Ga14": [0.19, 9.32, 2.29], "Ga15": [6.44, 6.15, 4.71], "Ga16": [2.56, 6.43, 0.53], "Ga17": [10.35, 1.29, 6.19], "Ga18": [8.07, 5.56, 0.99], "Ga19": [10.37, 1.89, 3.12], "Ga20": [6.03, 4.12, 8.46], "Ga21": [1.74, 10.31, -0.12], "Ga22": [2.32, 7.9, 8.3], "Ga23": [1.24, 3.4, 8.19], "Ga24": [3.61, 5.46, 6.91], "Ga25": [7.68, 8.98, 5.11], "Ga26": [8.5, 3.92, 6.48], "Ga27": [1.06, 5.81, 5.72], "Ga28": [9.66, 6.29, 3.71], "Ga29": [7.96, 0.65, 2.39], "Ga30": [4.7, 3.48, 2.39], "Ga31": [4.65, 10.1, 8.8], "Ga32": [5.39, 0.29, 4.36], "Ga33": [8.11, 8.37, 2.28], "Ga34": [7.47, 3.68, 3.42], "Ga35": [2.36, 1.11, 4.75], "Ga36": [1.15, 9.05, 5.66], "Ga37": [2.24, 0.47, 7.78], "Ga38": [9.81, 0.41, 0.25], "Ga39": [1.0, 3.13, 0.18], "Ga40": [4.85, 0.37, 1.41], "Ga41": [10.54, 7.56, 10.1], "Ga42": [3.93, 2.06, 10.05], "O43": [7.3, 3.02, 7.6], "O44": [4.03, 2.16, 1.29], "O45": [7.8, 7.31, 4.15], "O46": [8.97, 5.25, 7.72], "O47": [2.43, 10.4, 5.97], "O48": [5.88, 9.41, 5.22], "O49": [7.6, 4.71, 5.08], "O50": [1.52, 7.55, 6.65], "O51": [6.42, -0.01, 8.35], "O52": [4.71, 4.01, 7.12], "O53": [0.65, 1.14, 10.65], "O54": [0.64, 2.98, 2.08], "O55": [6.47, 5.82, 8.82], "O56": [2.88, 5.59, 5.24], "O57": [3.67, 0.01, 10.57], "O58": [6.49, 3.72, 1.75], "O59": [2.41, 3.07, 9.69], "O60": [0.94, 1.73, 7.51], "O61": [1.57, 7.26, 9.98], "O62": [0.52, 1.32, 4.57], "O63": [8.13, 8.39, 6.76], "O64": [10.63, 9.95, 6.46], "O65": [3.3, 4.61, 2.74], "O66": [6.13, 0.89, 2.8], "O67": [9.85, 7.72, 2.46], "O68": [3.65, 0.28, 3.68], "O69": [5.66, 8.67, 9.78], "O70": [8.1, 9.8, 3.56], "O71": [9.49, 6.14, 10.61], "O72": [8.54, 1.73, 0.84], "O73": [4.73, 9.13, 1.98], "O74": [5.32, 6.62, 6.1], "O75": [4.41, 6.54, 0.26], "O76": [7.93, 4.1, 10.45], "O77": [6.15, 0.88, 0.12], "O78": [3.61, 6.48, 8.43], "O79": [10.01, 7.96, 8.4], "O80": [10.68, 3.52, 9.43], "O81": [7.88, 9.71, 0.99], "O82": [1.64, 4.89, 7.27], "O83": [8.57, 0.55, 6.6], "O84": [5.33, 6.34, 3.2], "O85": [2.98, 2.71, 5.21], "O86": [10.66, 9.24, 0.26], "O87": [1.43, 5.0, 0.78], "O88": [1.9, 9.82, 1.63], "O89": [10.09, 0.29, 2.22], "O90": [3.86, 1.15, 8.33], "O91": [1.13, 9.03, 3.87], "O92": [0.55, 5.44, 3.86], "O93": [7.11, 7.12, 1.27], "O94": [5.56, 3.56, 4.05], "O95": [5.72, 1.45, 5.79], "O96": [3.53, 8.1, 4.49], "O97": [8.68, 5.05, 2.66], "O98": [2.68, 7.2, 2.23], "O99": [8.57, 2.17, 3.53], "O100": [9.99, 3.09, 6.06], "O101": [3.92, 8.87, 7.59], "O102": [8.78, 10.36, 9.31], "O103": [1.69, 9.66, 8.81], "O104": [5.48, 3.07, 9.85], "O105": [10.1, 6.5, 5.55], "Li106": [1.36, 1.25, 1.88]}}, "gap_in_hse06_ev": 3.79, "gap_in_r2scan_ev": 2.62, "levels": [{"charges": "+1/0", "above_valence_edge_in_hse06_ev": null, "below_conduction_edge_in_hse06_ev": null, "notes_on_hse06": ["Here there is no value, as a carrier is spread over the cell at charge 0."]}], "states_in_hse06": [{"charge": "+1", "unpaired_electrons": 0, "lowest_of_the_charges_tried_at_fermi_levels": "throughout the gap", "formation_energy_in_r2scan_ev": -4.12, "correction_included_in_hse06_ev": 0.24, "bonds_of_the_added_Li": "O at 1.92, O at 1.97, O at 2.12, O at 2.20 Å", "unpaired_electrons_tried_in_either_method": [0], "starts": {"HSE06": 1, "r²SCAN": 6}, "largest_force_ev_per_angstrom": 0.02, "relaxed_positions_of_atoms_that_moved_over_0.15_angstrom": {"Ga35": [2.35, 1.13, 4.91], "O54": [0.88, 2.81, 2.16], "O88": [1.9, 10.04, 1.7], "Li106": [2.41, 1.35, 2.15]}}, {"charge": "0", "unpaired_electrons": 1, "carriers": "some spread over the cell", "bonds_of_the_added_Li": "O at 1.92, O at 1.96, O at 2.10, O at 2.20 Å", "atoms_with_most_spin": [{"atom": "Ga15", "spin": 0.02, "from_the_added_atom_angstrom": 6.8, "bonds": "O at 1.84, O at 1.88, O at 1.88, O at 1.89 Å"}], "unpaired_electrons_tried_in_either_method": [1], "starts": {"HSE06": 2, "r²SCAN": 14}, "largest_force_ev_per_angstrom": 0.013, "relaxed_positions_of_atoms_that_moved_over_0.15_angstrom": {"Ga35": [2.35, 1.13, 4.91], "O54": [0.89, 2.79, 2.16], "O88": [1.9, 10.05, 1.7], "Li106": [2.41, 1.35, 2.15]}}]}